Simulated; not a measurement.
{"formula": "SrAgTeF", "space_group": "P4/nmm", "property": "spin–orbit splittings at the band edges", "method": {"name": "r²SCAN with spin–orbit coupling", "program": "dft", "known_error": "In our tests on 11 semiconductors with no atom heavier than tellurium, r²SCAN's split-off energies were typically 5% under the measured ones (in Carrier and Wei, arXiv:cond-mat/0403409), while its gaps are usually too narrow, and its spin splittings have had only one test against measurement (Sakano et al., arXiv:1205.3005)."}, "notes": ["The bands, and so the gap, were made self-consistent with spin–orbit coupling, with no atom moved.", "The crystal has an inversion, which with time reversal keeps every level twofold, so no band's spins are split.", "The remaining notes are on the crystal's structure and ground state.", "r²SCAN puts Cu's and Ag's filled d levels too high, so such a compound's gap is typically 0.6 to 1.1 eV too narrow, and can close.", "With spin–orbit coupling a gap in r²SCAN is usually too narrow, so it needn't be nearer the real one than the gap without."], "structure": {"origin_choice": 2, "cell": {"a": 4.333, "c": 9.692}, "sites": [["Ag", "2a", 0.75, 0.25, 0], ["Sr", "2c", 0.25, 0.25, 0.3656], ["Te", "2c", 0.25, 0.25, 0.8013], ["F", "2b", 0.75, 0.25, 0.5]], "relaxed_in": "r²SCAN", "starting_structure": "a calculated one from the Materials Project"}, "values": {"r²SCAN_gap_without_the_coupling_eV": 1.86, "r²SCAN_gap_with_the_coupling_eV": 1.65, "valence_top_at": "Γ", "conduction_bottom_at": "Γ", "valence_spin_splitting_meV": 0, "valence_spin_splitting_coefficient_α_eV_Å": 0, "conduction_spin_splitting_meV": 0, "conduction_spin_splitting_coefficient_α_eV_Å": 0}, "ground_state": {"method": "r²SCAN", "program": "dft", "energy_above_hull_meV_per_atom": 0, "magnetic_order": "none"}, "notes_on_the_results": {"notes": ["Without the coupling, neither edge is a threefold level that lies clear of the other bands, so no split-off energy is given."]}, "run_times": {"this_property": ["r²SCAN+SOC single point with band energies (8 atoms, 64 k-points, with a search for the band edges): 55 s on 16 vCPUs (AMD EPYC)."]}}